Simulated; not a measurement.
{"formula": "Ba4BiAsI2", "space_group": "P2/m", "property": "Bader charges", "method": {"name": "r²SCAN+rVV10, with Bader's analysis of the density", "program": "our DFT code", "known_error": "In our tests on over 100 crystals, our DFT code's and VASP's mean charges of an element differed by 0.01 e in the median, and by about 0.3 e at most, in perchlorates, where our DFT code's match a calculation with all the electrons."}, "notes": ["A Bader charge is not an oxidation state: in a salt it's usually smaller, and in an alloy it also counts how the atoms share the space.", "Our own script averages the atoms' charges, and gives any maximum of the density on a bond between two like atoms of a non-metal or metalloid to those atoms.", "The values leave out spin–orbit coupling.", "The remaining notes are on the crystal's structure and ground state.", "The ground state's two gaps alone don't show whether spin–orbit coupling has inverted the bands.", "Without spin–orbit coupling, the gap in r²SCAN+rVV10 of a compound of Pb, Bi or Po can be far wider than the real one, as it is in PbTe and Bi₂Te₃.", "With spin–orbit coupling a gap in r²SCAN+rVV10 is usually too narrow, unless the bands are inverted, so it needn't be nearer the real one than the gap without."], "structure": {"cell": {"a": 8.599, "b": 4.952, "c": 8.703, "beta": 109.23}, "sites": [["Ba", "2m", 0.2737, 0, 0.7894], ["Ba", "2n", 0.251, 0.5, 0.2159], ["Bi", "1a", 0, 0, 0], ["As", "1e", 0.5, 0.5, 0], ["I", "1f", 0, 0.5, 0.5], ["I", "1g", 0.5, 0, 0.5]], "relaxed_in": "r²SCAN+rVV10", "starting_structure": "a calculated one from the Alexandria database"}, "values": {"mean_charges_e": {"Ba": 1.34, "Bi": -1.79, "As": -1.9, "I": -0.84}, "mean_basin_volumes_Å3": {"Ba": 31.3, "Bi": 60.0, "As": 50.3, "I": 57.3}}, "ground_state": {"method": "r²SCAN+rVV10", "program": "our DFT code", "energy_above_hull_meV_per_atom": 11, "magnetic_order": "none"}, "run_times": {"this_property": ["Our DFT code, r²SCAN+rVV10 single point with Bader charges (8 atoms, 120 k-points): 44 s on 4 vCPUs (Intel Xeon)."]}}